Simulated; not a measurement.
{"material": "amorphous SiO₂/largely crystalline HfO₂ with an oxide layer of 75% Sm and 25% Al", "family": "dipole layers between amorphous silica and largely crystalline hafnia", "design": {"dopant": "Sm", "codopant": "Al", "share": 25}, "added_cations_1e14_per_cm2": {"Al": 1.81, "Sm": 5.44}, "method": "Learned potentials made this structure. NEP89 quenched the two films, and PET-MAD relaxed them, and then, with every mass set to 25 u, melted the middle of the stack at 5000 K, held it at 3200 K for 4.5 ps, cooled it to 1400 K in 9 ps and then to 100 K, and relaxed it. r²SCAN in our DFT code at 500 eV (PAW, Γ point, dipole correction) then relaxed it for up to 12 steps, towards 0.12 eV/Å. Atoms tagged 0 stayed where the potentials put them, and those tagged 2 moved as one body. The undoped stacks' and crystalline oxides' values were calculated beforehand in our DFT code, with the same PAW files. A threshold shift is the vacuum step of a blank, which is the same stack with a layer of HfO₂, less this stack's. The learned potential is poor for open 4f shells, so it melted Y in place of Sm, and only the DFT relaxation tells the two apart. There Sm is trivalent, with its 4f electrons held in the core, so their levels are left out of the gap.", "check_against_measurements": "This method missed its check: for six elements, differences between mean shifts were 0.32 V off, where 0.25 was allowed and predicting no change gives 0.44. That supports a large change's direction, and not its size. The other quantities are unchecked. Measured with Al alone, in other stacks: +40 mV for each 10¹⁴/cm² (Suarez-Segovia et al., IEEE Electron Device Letters), and +0.12 V for 0.56 nm of its oxide (Zheng et al., IEEE Transactions on Electron Devices, 2022). No measured shift was compared for Sm.", "limits": "There is no silicon channel, gate metal or fixed charge, and the layer was put at the interface by hand. The potentials have no explicit long-range electrostatics. PET-MAD's energies favour large dipoles more than r²SCAN's do, so it probably exaggerates differences between layers. The slab's free faces can set its gap. The melt's height is fixed by an assumed volume for each oxide, which the added thickness mostly repeats.", "note": "This is one small glass. Its step scatters from glass to glass by 0.6 to 1.2 V, depending on the layer, so only the mean of many is a prediction. A state's shares are as our DFT code divides it among the atoms, and another division would give other shares.", "caution": "Some of these results are doubtful; see the notes after them.", "zero_of_the_shifts": "The blank only adds HfO₂ to HfO₂, which should shift nothing, yet its vacuum step lies 0.26 ± 0.05 V from that of the stack with no layer, for an unknown cause. So the zero of these shifts is unsure by about that much, and those from the blank were mostly more negative than the measured ones.", "threshold_shift_of_all_cells_V": {"mean": -0.41, "standard_error": 0.08, "cells": 128, "mean_from_the_stack_with_no_layer": -0.145}, "r2SCAN": {"vacuum_step_hafnia_less_silica_eV": -4.117, "slab_gap_eV": 1.918, "highest_filled_state_shares": {"O": 0.96, "Si": 0.03, "Hf": 0.0, "Al": 0.0, "Sm": 0.01}, "lowest_empty_state_shares": {"O": 0.39, "Si": 0.0, "Hf": 0.61, "Al": 0.0, "Sm": 0.0}, "threshold_shift_V": 2.827, "largest_force_left_eV_per_angstrom": 0.111, "dopants": {"Al": {"effective_coordination_number": 4.2, "oxygen_bond_angstrom": 1.796, "share_of_its_oxygens_on_Si": 0.33, "share_of_its_oxygens_on_Hf": 0.67}, "Sm": {"effective_coordination_number": 5.23, "oxygen_bond_angstrom": 2.304, "share_of_its_oxygens_on_Si": 0.42, "share_of_its_oxygens_on_Hf": 0.65}}, "Si_O_Si_bridges": 41, "oxygens_on_one_Si": 14, "O_O_bonds": 0}, "structure_from_the_learned_potentials": {"cell_angstrom": [10.5, 10.5, 29.0], "elements": "O O O Si O Si Si Si Si O O O Si O O Si O O Si O Si O O Si O Si O Si O Si O O O O O Si O O Si O Si O O O O O O Si O O O O O O O Si O Si Si Si Si O Si O O O O O Si O O O O Hf O Hf Hf O O O O O O O O O Hf Hf O O O Hf O Hf O O O O Hf O Hf O O O Hf O Hf Hf O O O O Hf Hf Hf O Hf Hf O Hf O O O Hf Hf Hf O O O Hf O Hf O O O O O O O O Hf O O O Al O O O O O O Al Sm Sm Sm Sm O O Sm O O O O Sm", "tags": "10100111100101111100001100001000111111010101001000010001111010110101010022122122122221112121112222212211211121221221111211112212122111212111122211111111111111111111", "positions_angstrom": [[2.619, 5.097, 10.27], [8.64, 5.703, 7.492], [2.239, 9.765, 9.076], [5.654, 4.928, 6.682], [6.681, 10.021, 8.791], [5.961, 0.943, 9.077], [3.59, 5.167, 15.368], [3.685, 6.17, 10.886], [1.505, 4.745, 9.176], [6.353, 4.644, 8.128], [8.553, 8.902, 7.373], [1.16, 2.643, 12.372], [1.719, 0.686, 8.472], [9.426, 8.644, 12.645], [5.283, 0.76, 12.391], [9.362, 9.921, 11.636], [4.551, 0.772, 9.832], [0.214, 0.234, 11.86], [2.967, 1.622, 5.903], [2.766, 3.223, 5.592], [8.082, 9.222, 8.871], [2.188, 3.916, 7.961], [7.357, 7.763, 9.3], [1.338, 1.327, 11.434], [8.873, 7.211, 5.344], [7.969, 4.474, 8.338], [9.904, 9.843, 5.332], [2.728, 4.519, 6.546], [9.938, 4.814, 12.09], [0.227, 0.651, 5.873], [0.451, 7.987, 6.714], [4.494, 1.259, 5.41], [9.148, 2.45, 11.161], [9.144, 9.64, 10.023], [8.314, 4.571, 9.898], [3.153, 8.439, 9.196], [1.336, 1.534, 9.798], [2.946, 8.979, 16.197], [8.563, 2.838, 5.95], [2.742, 0.586, 11.767], [8.208, 5.837, 5.921], [6.919, 1.797, 10.067], [2.876, 1.287, 7.498], [4.033, 2.843, 11.413], [8.455, 3.114, 7.564], [5.592, 3.574, 5.816], [4.024, 5.71, 12.381], [9.53, 8.482, 6.16], [0.432, 0.506, 7.489], [6.58, 5.996, 5.873], [1.726, 0.815, 5.211], [2.911, 7.616, 10.603], [4.114, 5.325, 6.807], [0.811, 6.047, 8.5], [7.326, 1.817, 5.535], [3.003, 8.224, 14.739], [6.025, 8.255, 11.458], [4.168, 1.249, 11.354], [5.862, 7.714, 9.962], [1.43, 6.865, 7.248], [7.649, 1.925, 11.521], [1.761, 5.754, 6.097], [9.553, 3.972, 10.781], [0.305, 3.9, 9.783], [8.563, 4.352, 5.265], [5.111, 6.247, 10.058], [5.712, 1.647, 7.649], [4.752, 8.587, 9.102], [5.797, 2.002, 6.078], [1.57, 8.648, 14.082], [2.737, 7.598, 7.878], [9.898, 2.016, 5.569], [8.154, 3.128, 21.975], [9.628, 10.127, 23.36], [1.205, 1.588, 16.114], [9.63, 3.128, 23.36], [1.79, 8.377, 22.257], [4.386, 4.776, 19.858], [0.424, 4.876, 23.728], [2.904, 6.627, 21.972], [5.813, 6.472, 18.071], [5.624, 6.629, 21.778], [8.482, 1.379, 23.788], [3.231, 4.878, 23.786], [8.152, 6.631, 21.976], [2.838, 2.974, 18.791], [2.821, 10.173, 19.216], [8.127, 9.171, 16.573], [0.423, 8.378, 23.731], [6.313, 9.839, 17.676], [5.623, 10.128, 21.779], [5.921, 10.123, 19.606], [2.81, 4.035, 14.51], [7.952, 6.948, 18.995], [0.377, 3.127, 21.772], [5.672, 1.377, 23.735], [2.906, 3.128, 21.972], [8.483, 8.38, 23.789], [4.377, 3.126, 23.362], [9.249, 0.288, 16.482], [7.041, 1.379, 22.264], [3.23, 1.378, 23.785], [1.575, 1.096, 20.164], [8.081, 4.297, 16.707], [7.042, 4.878, 22.262], [7.158, 5.391, 20.012], [1.039, 6.726, 19.678], [5.044, 2.758, 19.754], [0.374, 10.126, 21.773], [0.356, 3.904, 17.862], [0.375, 6.628, 21.773], [8.484, 4.88, 23.788], [4.901, 6.781, 19.774], [7.039, 8.379, 22.265], [1.793, 4.876, 22.257], [2.849, 6.564, 18.83], [4.842, 10.026, 16.063], [10.213, 10.289, 19.604], [1.58, 4.813, 20.147], [4.374, 10.127, 23.363], [9.788, 1.649, 19.065], [5.586, 3.156, 17.89], [4.389, 8.88, 14.24], [0.737, 4.251, 13.492], [1.792, 1.378, 22.256], [9.628, 6.628, 23.36], [6.7, 8.213, 20.13], [5.672, 4.877, 23.732], [10.167, 3.784, 15.037], [4.375, 6.626, 23.362], [5.627, 3.127, 21.778], [6.237, 4.782, 17.005], [3.375, 4.728, 16.937], [4.286, 0.93, 19.956], [3.23, 8.378, 23.784], [1.483, 8.587, 20.196], [0.423, 1.378, 23.728], [1.017, 9.932, 18.183], [4.608, 1.257, 15.333], [6.733, 1.428, 20.114], [0.838, 2.944, 19.509], [2.902, 10.128, 21.973], [8.152, 10.129, 21.976], [5.671, 8.378, 23.738], [10.446, 7.885, 13.88], [7.991, 7.078, 16.997], [8.034, 0.349, 12.089], [6.956, 2.954, 12.518], [8.848, 9.018, 18.896], [3.642, 0.399, 17.589], [5.227, 4.896, 15.227], [3.017, 4.767, 18.699], [9.695, 2.424, 16.679], [9.75, 5.736, 16.252], [0.868, 9.99, 15.997], [6.223, 9.542, 13.011], [6.768, 9.508, 15.211], [0.238, 6.194, 14.257], [3.148, 2.342, 16.5], [9.774, 8.343, 15.51], [9.945, 6.452, 18.625], [3.097, 6.638, 15.034], [4.254, 8.772, 19.591], [5.025, 3.841, 12.886]]}, "structure_after_r2SCAN": {"cell_angstrom": [10.5, 10.5, 29.0], "elements": "O O O Si O Si Si Si Si O O O Si O O Si O O Si O Si O O Si O Si O Si O Si O O O O O Si O O Si O Si O O O O O O Si O O O O O O O Si O Si Si Si Si O Si O O O O O Si O O O O Hf O Hf Hf O O O O O O O O O Hf Hf O O O Hf O Hf O O O O Hf O Hf O O O Hf O Hf Hf O O O O Hf Hf Hf O Hf Hf O Hf O O O Hf Hf Hf O O O Hf O Hf O O O O O O O O Hf O O O Al O O O O O O Al Sm Sm Sm Sm O O Sm O O O O Sm", "tags": "10100111100101111100001100001000111111010101001000010001111010110101010022122122122221112121112222212211211121221221111211112212122111212111122211111111111111111111", "positions_angstrom": [[2.584, 5.12, 10.293], [8.64, 5.703, 7.492], [2.254, 9.776, 9.107], [5.654, 4.928, 6.682], [6.681, 10.021, 8.791], [5.968, 0.949, 9.06], [3.405, 5.561, 15.19], [3.696, 6.147, 10.894], [1.518, 4.756, 9.162], [6.353, 4.644, 8.128], [8.553, 8.902, 7.373], [1.108, 2.72, 12.397], [1.719, 0.686, 8.472], [9.28, 8.753, 12.567], [5.209, 1.051, 12.4], [9.329, 10.028, 11.566], [4.573, 0.715, 9.846], [0.176, 0.317, 11.886], [2.967, 1.622, 5.903], [2.766, 3.223, 5.592], [8.082, 9.222, 8.871], [2.188, 3.916, 7.961], [7.376, 7.774, 9.347], [1.298, 1.413, 11.427], [8.873, 7.211, 5.344], [7.969, 4.474, 8.338], [9.904, 9.843, 5.332], [2.728, 4.519, 6.546], [9.902, 4.953, 11.982], [0.227, 0.651, 5.873], [0.451, 7.987, 6.714], [4.494, 1.259, 5.41], [9.175, 2.513, 11.103], [9.159, 9.714, 9.978], [8.284, 4.606, 9.894], [3.157, 8.431, 9.192], [1.313, 1.549, 9.794], [2.762, 9.356, 16.035], [8.563, 2.838, 5.95], [2.708, 0.686, 11.784], [8.208, 5.837, 5.921], [6.888, 1.861, 10.046], [2.876, 1.287, 7.498], [3.947, 2.939, 11.225], [8.455, 3.114, 7.564], [5.592, 3.574, 5.816], [4.018, 5.67, 12.393], [9.53, 8.482, 6.16], [0.432, 0.506, 7.489], [6.58, 5.996, 5.873], [1.726, 0.815, 5.211], [2.942, 7.618, 10.617], [4.114, 5.325, 6.807], [0.811, 6.047, 8.5], [7.326, 1.817, 5.535], [2.834, 8.609, 14.567], [5.954, 8.197, 11.455], [4.102, 1.353, 11.264], [5.852, 7.674, 9.94], [1.43, 6.865, 7.248], [7.669, 2.037, 11.457], [1.761, 5.754, 6.097], [9.554, 4.037, 10.711], [0.31, 3.907, 9.751], [8.563, 4.352, 5.265], [5.108, 6.208, 10.045], [5.712, 1.647, 7.649], [4.762, 8.552, 9.074], [5.797, 2.002, 6.078], [1.367, 8.924, 13.938], [2.737, 7.598, 7.878], [9.898, 2.016, 5.569], [7.837, 3.61, 21.816], [9.31, 10.608, 23.2], [0.931, 1.974, 16.028], [9.312, 3.609, 23.2], [1.473, 8.858, 22.097], [4.025, 5.276, 19.765], [0.106, 5.357, 23.568], [2.586, 7.108, 21.813], [5.49, 6.928, 18.073], [5.307, 7.11, 21.619], [8.165, 1.86, 23.629], [2.914, 5.359, 23.627], [7.835, 7.112, 21.817], [2.541, 3.466, 18.661], [2.527, 10.664, 19.036], [7.888, 9.373, 16.466], [0.106, 8.859, 23.571], [6.1, 10.242, 17.539], [5.306, 10.609, 21.619], [5.596, 10.614, 19.418], [2.6, 4.359, 14.454], [7.609, 7.315, 18.956], [0.06, 3.608, 21.612], [5.354, 1.858, 23.576], [2.588, 3.609, 21.812], [8.166, 8.861, 23.629], [4.06, 3.608, 23.203], [8.951, 0.5, 16.291], [6.724, 1.86, 22.104], [2.913, 1.86, 23.626], [1.274, 1.56, 19.999], [7.785, 4.576, 16.522], [6.725, 5.36, 22.103], [6.943, 5.716, 19.933], [0.693, 7.197, 19.533], [4.72, 3.276, 19.604], [0.057, 10.608, 21.614], [0.054, 4.336, 17.684], [0.058, 7.109, 21.614], [8.167, 5.361, 23.628], [4.474, 7.299, 19.657], [6.722, 8.86, 22.106], [1.475, 5.357, 22.097], [2.509, 7.054, 18.69], [4.65, 10.434, 15.882], [9.95, 10.684, 19.428], [1.242, 5.288, 19.991], [4.057, 10.608, 23.204], [9.506, 2.051, 18.914], [5.295, 3.716, 17.784], [4.169, 9.34, 14.067], [0.628, 4.41, 13.399], [1.474, 1.859, 22.096], [9.311, 7.109, 23.2], [6.387, 8.698, 20.002], [5.355, 5.358, 23.573], [9.923, 4.032, 14.866], [4.058, 7.107, 23.203], [5.31, 3.608, 21.618], [6.053, 5.311, 16.875], [3.07, 5.254, 16.784], [3.968, 1.441, 19.8], [2.913, 8.859, 23.625], [1.147, 9.072, 20.047], [0.106, 1.86, 23.568], [0.752, 10.368, 18.0], [4.48, 1.696, 15.166], [6.425, 1.894, 19.961], [0.525, 3.403, 19.323], [2.585, 10.609, 21.813], [7.834, 10.61, 21.816], [5.354, 8.859, 23.578], [10.314, 8.036, 13.775], [7.599, 7.252, 16.934], [8.012, 0.462, 12.012], [7.057, 3.035, 12.532], [8.606, 9.36, 18.762], [3.488, 0.777, 17.449], [5.03, 5.246, 15.16], [2.719, 5.258, 18.526], [9.269, 2.713, 16.512], [9.565, 5.996, 16.124], [0.614, 10.348, 15.734], [6.179, 9.685, 12.871], [6.52, 9.663, 15.143], [0.212, 6.389, 14.151], [2.918, 2.806, 16.337], [9.516, 8.474, 15.401], [9.594, 6.827, 18.568], [3.016, 7.034, 14.794], [3.917, 9.273, 19.491], [4.977, 3.665, 12.93]]}, "notes_on_the_results": {"known_limit": "Where our DFT code holds a lanthanide's 4f shell in the core, it uses pslibrary's PAW files with an added f projector. That projector was set by agreement with VASP, so a repeat in VASP isn't wholly independent. "}, "run_times": ["melt and quench of 2 cells with the learned potential PET-MAD, 64 runs (164 atoms): 2,030 to 4,439 s each on 4 vCPUs (AMD EPYC, Intel Xeon).", "r²SCAN relaxation in our DFT code, 128 runs (164 atoms): 111 to 1,265 s each on 16 vCPUs (AMD EPYC, Intel Xeon).", "HSE06 single point in our DFT code, 4 runs (164 atoms): 467 to 897 s each on 16 vCPUs (AMD EPYC, Intel Xeon)."]}